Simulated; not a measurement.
{"material": "amorphous Ti₄₇Zr₂₇Al₂₆", "nominal_atomic_percent": {"Al": 26.0, "Ti": 47.0, "Zr": 27.0}, "how_its_cells_were_made": "The learned potential PET-MAD-S 1.6 cooled 6 melts of about 100 atoms (starting temperature 2000 to 2400 K) at 22 to 210 K/ps, with its pressure corrected to DFT's, to 45% of their starting temperature, and then to 300 K in a few ps. VASP, in r²SCAN at one k-point, without spin, then relaxed each glass's atoms and volume at 0 K. So fast a quench leaves more disorder than a real glass has, and the composition may really crystallise or unmix.", "cell": "Number 1 of 6. One cell's values scatter about the glass's.", "atoms_in_the_cell": {"Al": 26, "Ti": 47, "Zr": 27}, "structure": {"method": "A learned potential's quench, relaxed in r²SCAN by VASP.", "cubic_cell_side_angstrom": 12.293, "positions_angstrom": {"Al": [[11.92, 11.56, 10.99], [8.9, 9.61, 8.35], [10.28, 2.7, 3.42], [9.85, 4.89, 4.78], [5.63, 11.49, 6.6], [1.13, 6.51, 8.2], [4.71, 3.51, 2.83], [3.06, 6.26, 6.48], [11.23, 2.68, 1.0], [2.78, 7.03, 4.06], [10.53, 6.13, 10.29], [9.88, 10.06, 1.17], [3.1, 2.99, 10.07], [5.78, 7.15, 9.99], [4.02, 0.5, 10.65], [10.81, 5.25, 7.35], [6.78, 3.21, 0.83], [10.19, 7.03, 3.31], [2.19, 3.7, 1.71], [5.78, 7.58, 0.33], [6.54, 0.53, 12.01], [1.77, 11.26, 1.67], [9.16, 11.56, 11.35], [11.43, 2.36, 8.1], [3.65, 9.14, 1.15], [2.19, 1.77, 5.42]], "Ti": [[10.83, 7.36, 0.62], [4.34, 8.93, 5.85], [3.69, 10.87, 8.71], [12.12, 3.39, 5.56], [4.76, 11.25, 3.8], [2.37, 4.25, 4.42], [0.57, 7.31, 10.83], [8.06, 6.25, 11.64], [7.79, 4.58, 6.61], [11.56, 0.01, 1.27], [5.93, 2.57, 10.31], [7.66, 6.63, 4.46], [7.38, 12.0, 4.34], [3.55, 5.52, 9.19], [0.86, 11.74, 4.12], [3.88, 6.02, 1.72], [4.35, 11.78, 0.99], [3.3, 7.53, 11.28], [5.96, 0.99, 2.41], [0.57, 1.98, 3.17], [9.6, 7.56, 5.97], [0.22, 9.47, 0.37], [5.98, 9.27, 8.32], [11.98, 4.97, 12.28], [7.0, 1.93, 7.51], [6.51, 5.7, 2.13], [2.63, 9.64, 3.66], [4.18, 2.43, 0.37], [1.87, 3.75, 7.41], [8.34, 11.74, 6.82], [10.56, 9.03, 10.7], [3.07, 1.14, 2.78], [8.16, 7.92, 1.47], [8.43, 1.48, 9.9], [2.34, 5.05, 11.67], [5.13, 5.57, 4.47], [5.08, 4.96, 11.63], [10.94, 1.71, 10.78], [7.9, 8.91, 11.04], [7.12, 10.71, 1.44], [9.19, 3.69, 8.76], [10.34, 12.04, 8.7], [3.3, 8.29, 8.5], [7.23, 9.32, 5.84], [6.62, 4.6, 9.08], [8.69, 9.35, 3.73], [11.13, 7.93, 8.11]], "Zr": [[9.07, 3.69, 11.46], [9.22, 4.84, 1.71], [12.17, 4.88, 2.86], [4.81, 4.0, 6.94], [3.97, 1.36, 7.84], [11.94, 9.27, 3.26], [5.27, 10.0, 11.13], [10.65, 10.16, 5.99], [8.4, 6.79, 8.62], [0.59, 9.88, 8.89], [12.28, 0.27, 6.55], [1.44, 1.47, 12.27], [1.43, 7.18, 1.43], [9.46, 1.96, 6.05], [5.65, 8.37, 3.22], [2.8, 11.35, 6.1], [0.3, 4.15, 9.78], [6.77, 11.77, 9.35], [5.87, 6.81, 7.01], [10.22, 12.03, 3.69], [5.18, 1.67, 5.11], [0.16, 6.4, 5.28], [8.81, 1.18, 1.39], [1.3, 0.74, 9.19], [2.31, 10.48, 11.21], [7.44, 3.32, 3.88], [1.31, 8.82, 6.21]]}}, "density": {"method": "The volume that VASP's r²SCAN gave after the learned potential's quench.", "known_error": "Against 31 measured amorphous metals it was 3% high on average, and its root-mean-square error in a change was 9%.", "g_per_cm3": 4.84}, "resistivity": {"method": "Calculated by the Kubo–Greenwood formula, in r²SCAN without spin, by our plane-wave PAW DFT code, at 500 eV on a shifted 3×3×3 mesh. The formula's delta function is broadened to a half-width of 0.1 eV at 1/e of its height. The conductivity is averaged over the axes. The structure is VASP's relaxed one, with no thermal motion, so the temperature enters only by the Fermi function. Spin–orbit coupling, localisation beyond the cell, and a real sample's impurities, voids and surfaces are left out.", "known_error": "It narrowly missed our bar on 93 measured amorphous metals with under 40% of Mn, Fe and Co. It was about 10% low on average, and the root-mean-square error of the logarithm was 26% (32% among films), against 53% for one constant. By a split made afterwards, the 71 that are based on transition metals give 21% against 28%, with 83% of clearly different pairs in the right order, where our bar is 85%. All ten that measure over 300 µΩ cm came out at 0.4 to 0.7 of that. Only one of the 93 held nitrogen, and none was a boride or phosphide of an early transition metal.", "at_300_k_microohm_cm": 189.0, "at_other_broadenings_microohm_cm": {"0.05 eV": 193.0, "0.2 eV": 181.0, "0.4 eV": 175.0}, "notes_on_the_results": {"cautions": ["Among the checked alloys that were calculated at 100 to 200 µΩ cm, one constant did as well as this method (22%), so a small difference from another such alloy may not be real."]}}, "density_of_states": {"method": "Our sums over the same levels, in r²SCAN without spin, by our plane-wave PAW DFT code, each broadened by exp(−x²/s²) with s = 0.15 eV, and counting both spins.", "known_error": "It wasn't checked against measurements. A measured Sommerfeld coefficient is larger than the bare one, by the electrons' coupling to vibrations and spins.", "at_the_fermi_level_per_ev_and_atom": 1.0}, "run_times": ["r²SCAN ground state and Kubo–Greenwood sums in our DFT code (100 atoms): 246 s on 16 vCPUs (AMD EPYC)."]}